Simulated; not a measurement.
{"formula": "TaNbCrRu", "space_group": "F-43m", "property": "Mössbauer parameters", "of": {"nucleus": "99Ru"}, "method": {"name": "r²SCAN", "program": "dft", "known_error": "In our tests its isomer shifts missed 11 measured ones by 0.06 mm/s on average, of a range of 1.9."}, "notes": ["The parameters are for atoms at rest. Velocities are for the γ ray of 89.4 keV.", "The isomer shift is against Ru metal, from the density at the nucleus by a straight line that is fitted to the measured shifts of 11 sites. Four of those are complex ions, which we calculated in salts of our own choice.", "The values leave out spin–orbit coupling.", "The remaining notes are on the crystal's structure and ground state.", "r²SCAN puts the magnetic metals Cr, Fe and Co too low in energy beside many of their compounds, so one that has been made can seem unstable, most of all where that element is among its competing phases."], "values": {"sites": {"Ru": {"isomer_shift_mm_per_s": 0.18, "quadrupole_coupling_mm_per_s": 0}}}, "structure": {"cell": {"a": 6.242}, "sites": [["Ta", "4a", 0, 0, 0], ["Nb", "4b", 0.5, 0.5, 0.5], ["Cr", "4c", 0.25, 0.25, 0.25], ["Ru", "4d", 0.75, 0.75, 0.75]], "relaxed_in": "r²SCAN", "starting_structure": "a calculated one from the Alexandria database"}, "ground_state": {"method": "r²SCAN", "program": "dft", "energy_above_hull_meV_per_atom": 59, "magnetic_order": "none"}, "notes_on_the_results": {"notes": ["By Löwdin's projections, Ru's d orbitals hold 7.26 electrons. These counts move charge from anions to cations, so they compare only between sites with like neighbours, and to about 0.03 electron."]}, "run_times": {"this_property": ["r²SCAN single point with electric field gradients, 2 runs (4 atoms): 29 s (19×19×19 k-mesh) and 46 s (25×25×25 k-mesh) on 4 vCPUs (Intel Xeon).", "r²SCAN single point (4 atoms, 15×15×15 k-mesh): 15 s on 4 vCPUs (Intel Xeon).", "Together these used 6.0 vCPU-minutes."]}}